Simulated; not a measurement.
{"formula": "Y7NiSe5", "space_group": "Cmcm", "property": "band gap", "method": {"name": "HSE06, without phonons or spin–orbit coupling", "program": "dft", "known_error": "In our tests HSE06 closed several narrow gaps, of up to 0.3 eV, and an optical one of 0.75 eV. A zero can also be false where the real crystal has a lower symmetry."}, "notes": ["The calculation keeps the crystal's symmetry, so it could miss a gap that needs orbitals or charges to order, or atoms to pair."], "values": {"band_gap_eV": 0.0}, "structure": {"cell": {"a": 3.946, "b": 13.329, "c": 24.321}, "sites": [["Y", "4c", 0, 0.4551, 0.25], ["Y", "8f", 0, 0.0891, 0.6172], ["Y", "8f", 0, 0.2024, 0.182], ["Y", "8f", 0, 0.3613, 0.538], ["Ni", "4c", 0, 0.805, 0.25], ["Se", "4a", 0, 0, 0], ["Se", "8f", 0, 0.2791, 0.0715], ["Se", "8f", 0, 0.4437, 0.6441]], "relaxed_in": "r²SCAN", "starting_structure": "a calculated one from the Alexandria database"}, "ground_state": {"method": "r²SCAN", "program": "dft", "energy_above_hull_meV_per_atom": 59, "band_gap_eV": 0.0, "magnetic_order": "none"}, "run_times": {"this_property": ["HSE06 single point with band energies (26 atoms, 27 k-points, bands at 12 k-points): 2.4 min on 32 vCPUs (Intel Xeon).", "HSE06 single point (26 atoms, 27 k-points): 87 s on 32 vCPUs (Intel Xeon).", "Together these used 2.1 vCPU-hours."]}}